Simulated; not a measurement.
{"formula": "NbNi14Si", "space_group": "P4/mmm", "property": "orbital make-up of the electronic states", "method": {"name": "r²SCAN, with Löwdin's projections of the states", "program": "our DFT code", "known_error": "In our tests on 61 crystals, our DFT code and VASP agreed within 0.05 eV on a centre and 1 point on a share nine times in ten, but another choice of orbitals often changes a share by 10 to 60% of itself, and typically moves a centre by 0.1 eV, or by 0.3 for an early metal's d and 0.7 for a metal's p."}, "notes": ["Our DFT code projects the states on free atoms' orbitals, made orthogonal by Löwdin's method, and our own script averages over energy, so counts and shares are approximate.", "A shell's centre is the mean energy of the middle 80% of its filled states, over all its element's atoms, and its marks are the means around their 10% and 90% points. Its count includes its share of the bonds, so a formally empty shell has one too.", "Energies are from the Fermi level, and states are counted down to −12 eV, or −17 for Nb 4d and Si 3p. A shell may have gaps between its marks, so its centre is a mean and needn't be a level. Weight in a distant band can pull a mark far out, and the centre too.", "Densities of states are of both spins, and are converged to about 5%, except beside narrow peaks and in dips. Those at the Fermi level are averaged over about 0.1 eV, so beside a steep edge they take in its tail.", "The rest of the states lies in shells that aren't named, such as most elements' outer s, or in no orbital, as between the atoms. Most metals' empty p shells aren't projected on, so their neighbours' counts and shares take in part of that weight.", "The remaining notes are on the crystal's structure and ground state.", "r²SCAN can give a metal moments that are too large, or that the real one lacks, and can choose the wrong order."], "caution": "The crystal's structure or ground state is in some doubt; see the notes after the results.", "values": {"filled_shells": {"Nb 4d": {"electrons_per_atom": 4.4, "centre_eV": -3.58, "lower_mark_eV": -5.6, "upper_mark_eV": -1.1}, "Ni 3d": {"electrons_per_atom": 8.8, "centre_eV": -2.23, "lower_mark_eV": -4.2, "upper_mark_eV": -0.7}, "Si 3p": {"electrons_per_atom": 3.1, "centre_eV": -5.04, "lower_mark_eV": -7.1, "upper_mark_eV": -1.9}}, "states_at_the_fermi_level_per_eV_per_atom": 1.1, "mean_states_per_eV_per_atom_in_ranges_from_the_fermi_level": {"−1.5 to 0 eV": 1.78, "−0.3 to 0 eV": 0.98, "0 to 0.3 eV": 0.88, "0 to 1.5 eV": 0.62}, "shares_at_the_fermi_level_percent": {"Ni 3d": 91, "Nb 4d": 2, "Si 3p": 1, "the rest": 6}, "states_at_the_fermi_level_per_eV_per_atom_of_its_element": {"Nb 4d": 0.38, "Ni 3d": 1.14, "Si 3p": 0.19}}, "structure": {"cell": {"a": 4.99, "c": 7.009}, "sites": [["Nb", "1a", 0, 0, 0], ["Ni", "1b", 0, 0, 0.5], ["Ni", "1d", 0.5, 0.5, 0.5], ["Ni", "2e", 0, 0.5, 0.5], ["Ni", "2f", 0, 0.5, 0], ["Ni", "8r", 0.2553, 0.2553, 0.2541], ["Si", "1c", 0.5, 0.5, 0]], "relaxed_in": "r²SCAN", "starting_structure": "a calculated one from the Alexandria database"}, "ground_state": {"method": "r²SCAN", "program": "our DFT code", "energy_above_hull_meV_per_atom": 57, "magnetic_order": "antiferromagnetic", "kind_of_order_is_decided_in_this_method": false}, "notes_on_the_results": {"notes": ["Within 1.5 eV of the Fermi level the density of states, per eV and atom and averaged over about 0.1 eV, is highest (2.69) at −1.45 eV. Within 1.5 eV of the Fermi level it is lowest (0.42) at the upper end of that range.", "The remaining notes are on the crystal's structure and ground state.", "The magnetic order is undecided, since the lowest states are too close to rank with confidence."]}, "run_times": {"this_property": ["Our DFT code, r²SCAN single point with density of states (32 atoms, 147 k-points, 845-point k-mesh for the density of states, spin-polarised): 3.0 min on 16 vCPUs (Intel Xeon)."]}}